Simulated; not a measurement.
{"formula": "AuAlS2", "space_group": "R-3m", "property": "Seebeck coefficient against doping and temperature", "of": {"carriers": "electrons"}, "method": {"name": "Boltzmann equation at a constant relaxation time, on HSE06's bands with spin–orbit coupling, as our own script fitted them to its levels and r²SCAN's", "program": "The DFT code and BoltzTraP2 26.3.1", "known_error": "In our only tests with gaps over 1 eV in r²SCAN, on three oxides and TiCoSb, whose gaps reach 2.2 eV, it fell short of all 14 measured coefficients, typically by a third."}, "notes": ["BoltzTraP2 interpolated the bands from 579 k-points that symmetry leaves distinct, and misses further points near the edges by about 1 meV.", "Each mass is that of one parabolic band with as many electrons and the same conductivity or Seebeck coefficient.", "The values without an axis are for grains of all orientations side by side.", "While one sign of carrier conducts, the coefficient depends on how the relaxation time changes with energy, and not on its length. The second set of values has scattering in proportion to the density of states, which in doped crystals missed measurements by more, nearly always falling short, and sometimes had the wrong sign.", "The highest power factor is sought among the dopings of 10¹⁷ to 10²¹ per cm³ that give the coefficient the carriers' own sign, and leave the Fermi level within 0.5 eV of the gap.", "Doping only moves the Fermi level in the static crystal's bands, which is crude at 10²¹ per cm³. Phonon drag and polarons are left out, and whether the crystal can be so doped or so heated isn't calculated.", "The remaining notes are on the crystal's structure and ground state.", "The gap in r²SCAN is typically 20 to 30% too narrow, by our tests."], "values": {"net_doping_per_cm3": [1e+18, 1e+19, 1e+20, 1e+21], "seebeck_coefficient_microvolt_per_K": {"300 K": [-453, -259, -95, -22], "600 K": [-541, -344, -160, -44], "900 K": [-593, -395, -205, -65]}, "seebeck_coefficient_with_scattering_by_density_of_states_microvolt_per_K": {"300 K": [-406, -216, -68, -11], "600 K": [-496, -300, -123, -21], "900 K": [-546, -349, -162, -32]}, "seebeck_coefficient_by_axis_microvolt_per_K": {"a": {"300 K": [-452, -257, -93, -21], "600 K": [-539, -342, -158, -42], "900 K": [-590, -392, -202, -63]}, "c": {"300 K": [-458, -264, -99, -24], "600 K": [-548, -351, -166, -48], "900 K": [-602, -404, -213, -72]}}, "conductivity_over_relaxation_time_1e18_per_ohm_m_s": {"300 K": [0.091, 0.91, 8.9, 75], "600 K": [0.089, 0.89, 8.7, 75], "900 K": [0.086, 0.86, 8.5, 74]}, "conductivity_over_relaxation_time_by_axis_1e18_per_ohm_m_s": {"a": {"300 K": [0.1, 1.0, 10, 80], "600 K": [0.1, 1.0, 9.7, 80], "900 K": [0.096, 0.96, 9.4, 78]}, "c": {"300 K": [0.064, 0.65, 6.6, 66], "600 K": [0.066, 0.66, 6.7, 66], "900 K": [0.066, 0.67, 6.7, 66]}}, "fermi_level_above_the_conduction_band_bottom_eV": {"300 K": [-0.07, -0.01, 0.1, 0.47], "600 K": [-0.2, -0.07, 0.08, 0.46], "900 K": [-0.34, -0.16, 0.04, 0.45]}, "conductivity_mass_in_electron_masses": {"300 K": [0.31, 0.31, 0.32, 0.37], "600 K": [0.32, 0.32, 0.32, 0.38], "900 K": [0.33, 0.33, 0.33, 0.38]}, "seebeck_mass_in_electron_masses": {"300 K": [0.73, 0.73, 0.73, 0.73], "600 K": [0.72, 0.72, 0.72, 0.74], "900 K": [0.72, 0.72, 0.72, 0.75]}, "highest_power_factor_over_relaxation_time_1e10_W_per_m_K2_s": {"300 K": 8.4, "600 K": 22, "900 K": 40}, "doping_at_that_power_factor_per_cm3": {"300 K": 5e+19, "600 K": 1e+20, "900 K": 2e+20}, "seebeck_coefficient_at_that_power_factor_microvolt_per_K": {"300 K": -134, "600 K": -138, "900 K": -140}, "gap_of_these_bands_eV": 2.41}, "structure": {"cell": {"a": 3.541, "c": 21.426}, "sites": [["Au", "3a", 0, 0, 0], ["Al", "3b", 0, 0, 0.5], ["S", "6c", 0, 0, 0.1074]], "relaxed_in": "r²SCAN", "starting_structure": "a calculated one from the Open Quantum Materials Database"}, "ground_state": {"method": "r²SCAN", "program": "dft", "energy_above_hull_meV_per_atom": 0, "magnetic_order": "none"}, "notes_on_the_results": {"notes": ["The bands are r²SCAN's, corrected by a fit to HSE06's own levels at 60 k-points. Near the edges the fit misses a point that is left out of it by about 2 meV, on average.", "The bands have a gap of 2.41 eV, against a gap of 1.93 eV in r²SCAN with spin–orbit coupling.", "Within 0.3 eV of their bottom, the conduction bands have minima at the zone-boundary point k = (0.5, 0, 0.5) (3 valleys). Here k is in the reciprocal axes of the conventional cell. Valleys with a barrier of under 15 meV between them count as one."]}, "run_times": {"this_property": ["r²SCAN+SOC single point with band energies, 4 runs (4 atoms, 196 k-points): from 13 s (bands at 12 k-points) to 22 s (bands at 66 k-points) on 4 vCPUs (Intel Xeon), summing to 65 s.", "r²SCAN+SOC single point with band energies, 2 runs (4 atoms, 196 k-points): 17 s (bands at 283 k-points) and 18 s (bands at 220 k-points) on 16 vCPUs (Intel Xeon).", "Gaussian-process model of a hybrid's correction to the bands, 3 runs: 1 to 2 s each on 4 vCPUs (AMD EPYC), summing to 5 s.", "HSE06+SOC single point with band energies, 2 runs (4 atoms, 81 k-points, light settings): 32 s (bands at 20 k-points) and 45 s (bands at 28 k-points) on 16 vCPUs (Intel Xeon).", "BoltzTraP2, band interpolation and Boltzmann transport (4 atoms, 5 bands, 579 irreducible k-points): 9 s on 4 vCPUs (AMD EPYC).", "BoltzTraP2, band interpolation and search for valleys (4 atoms, 5 bands, 579 irreducible k-points): 8 s on 4 vCPUs (AMD EPYC).", "Together these used 36 vCPU-minutes."]}}